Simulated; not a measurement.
{"formula": "Ra2SrSe3", "space_group": "P-3m1", "property": "point defect", "of": {"defect": "La on Ra's site"}, "method": {"name": "DD-RSH-CAM supercell at one k-point, with the atoms held where r²SCAN+rVV10 left them after a search in PBEsol, and corrected for its size", "program": "VASP 6.6.1, with our DFT code for the band gap and the permittivities, and pydefect 0.10.1 for the correction", "known_error": "Seventeen donors' levels were 0.19 eV from measured ones on average, but the six deeper than 0.1 eV were 0.4 off and the worst 1.7."}, "notes": ["Charges from +1 to −1 were calculated, in a supercell of 54 atoms whose images lie 14.0 Å apart. There, at one mean-value k-point, away from Γ, VASP relaxed nine defect structures with PBEsol, and then, with r²SCAN+rVV10, the best at each charge that the defect held. A relaxation stops, often at its first step in the second functional, once it is predicted to gain under 4 meV more in the first or 8 meV in the second, and that gain is counted. One that runs out of steps may have up to 50 meV left. The size correction (after Kumagai and Oba) uses a static permittivity of 11.4 to 11.6 by axis.", "VASP then ran DD-RSH-CAM on two of the defect's structures and on the perfect cell, with the atoms held. Those are the states that were stable in r²SCAN or might become so, with any other spin that lay lowest in PBEsol but that neither of the two could hold, and the hybrid hasn't tested any other charge. The valence-band top is the perfect cell's highest level, moved by r²SCAN's step from its k-point to the true top, and the gap of 3.6 eV is DD-RSH-CAM's by our DFT code. These values leave out spin–orbit coupling, which narrows the ground state's gap by 0.14 eV. DD-RSH-CAM's share of exact exchange falls from 100% at short range to 21% at long range, which is the inverse of the crystal's electronic permittivity, and is half way between at 0.4 Å.", "Only the nearest neighbours are listed, so longer bonds may be left out.", "The remaining notes are on the crystal's structure and ground state.", "Nearly all the compounds of Ra from which the hull is built are copies of like elements' compounds, so a missing competing phase is likelier than usual.", "The gap in r²SCAN+rVV10 is typically 20 to 30% too narrow, by our tests.", "With spin–orbit coupling a gap in r²SCAN+rVV10 is usually too narrow, so it needn't be nearer the real one than the gap without."], "caution": "Some of these results are doubtful; see the notes after them.", "structure": {"cell": {"a": 4.67, "c": 11.512}, "sites": [["Ra", "2d", "1/3", "2/3", 0.3243], ["Sr", "1a", 0, 0, 0], ["Se", "1b", 0, 0, 0.5], ["Se", "2d", "1/3", "2/3", 0.8514]], "relaxed_in": "r²SCAN+rVV10", "starting_structure": "a guess, made by putting other elements into another crystal's structure, with its cell estimated from like compounds, by learned potentials and a fit to DFT's volumes"}, "values": {"host_band_gap_eV": 3.6, "stable_charges": null, "transition_levels": [{"charges": "+1/0", "above_valence_band_eV": null, "below_conduction_band_eV": null}]}, "ground_state": {"method": "r²SCAN+rVV10", "program": "our DFT code", "energy_above_hull_meV_per_atom": 22, "magnetic_order": "none"}, "notes_on_the_results": {"notes": ["The study in r²SCAN has these doubts. At a charge of 0 the electron settles on La, whose empty 4f levels r²SCAN puts too low, so that charge's energy and levels aren't settled. The hybrid ran only on its structures, so a level beside a charge of 0 isn't settled here either.", "As the Fermi level rises through the gap, the defect's charge seems to go from +1 to 0. (+1/0) is shallow: no deeper state of its electron was found, and a hydrogen-like model with a calculated band mass of 0.42 free-electron masses binds it by roughly 0.043 eV. No negative state was found to be stable in the gap (but no starting structure put a second electron into the first one's distortion).", "Counting from the valence-band top, the study from r²SCAN+rVV10's energies, in HSE06's gap of 3.0 eV, has (+1/0) at 2.91 eV. That puts (+1/0) 0.05 eV below HSE06's conduction-band bottom. That study's energy at a charge of 0 isn't plain r²SCAN's, whose self-interaction tends to spread a carrier. The trapped electron's energy is taken from its orbital, as calculated in the same structure without that carrier. Not all of that study's levels are settled.", "At a charge of +1, it has 6 Se at 3.08 to 3.11 Å, where Ra had 6 Se at 3.37 Å.", "Where La has a partly filled d or f shell, its levels are less sure, since its structures and spins come from semilocal functionals, and a hybrid too can misplace such a shell. At a charge of −1 the extra electrons spread widely from each of the search's usual starting structures that settled in PBEsol, whose conduction band lies too low. So three distorted starting structures were relaxed again at a k-point where that band lies 0.29 eV higher. None gave a settled structure with those electrons localised in the gap. A DX centre isn't ruled out."]}, "run_times": {"this_property": ["Our DFT code, r²SCAN DFPT permittivity and Born charges with their ground state (6 atoms, 72 k-points, 72-point k-mesh for the field's response in a reduced basis, 400-point k-mesh for the sum of the electric susceptibility): 7.7 min on 4 vCPUs (Intel Xeon).", "Our DFT code, RPA@r²SCAN dielectric matrix at one q-point with its ground state (6 atoms, 4 k-points, 907 empty bands, 150 eV screening cutoff): 15 s on 16 vCPUs (Intel Xeon).", "Our DFT code, DD-RSH-CAM single point (6 atoms, 50 k-points): 60 s on 16 vCPUs (Intel Xeon).", "Our DFT code, DD-RSH-CAM's screened stand-in single point with band energies (6 atoms, 50 k-points, bands at 1 k-point): 1.7 min on 16 vCPUs (AMD EPYC).", "Our DFT code, r²SCAN single point, 2 runs (6 atoms): 9 s (50 k-points) and 15 s (243 k-points) on 4 vCPUs (Intel Xeon).", "Our DFT code, r²SCAN single point with band energies, 3 runs (6 atoms): from 8 s (72 k-points, bands at 4 k-points) to 17 s (50 k-points, bands at 52 k-points) on 4 vCPUs (Intel Xeon), summing to 38 s.", "Our DFT code, HSE06 single point with band energies (6 atoms, 50 k-points, bands at 1 k-point): 1.7 min on 16 vCPUs (Intel Xeon).", "Our DFT code, r²SCAN DFPT Γ-point phonons, permittivity and Born charges with their ground state (6 atoms, 72 k-points, 72-point k-mesh for the field's response in a reduced basis, 400-point k-mesh for the sum of the electric susceptibility): 3.1 min on 16 vCPUs (Intel Xeon).", "pydefect, finite-size charge corrections, 12 runs: 2 to 3 s each on 4 vCPUs (AMD EPYC), summing to 33 s.", "Its runs, timed or not, include those on the perfect crystal, and the semilocal search for the defect's structures."]}}